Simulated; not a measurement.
{"formula": "Mg2Pt9Zn", "space_group": "P4/mmm", "property": "electric field gradients and quadrupole couplings", "method": {"name": "r²SCAN", "program": "dft", "known_error": "These runs use's own PAW data, which differ from the ground state's."}, "notes": ["The gradients are for atoms at rest. Vzz is the tensor's principal value of largest size. A coupling is the size of eQVzz/h, for the isotope's tabulated quadrupole moment Q (Stone, IAEA, INDC(NDS)-0833, 2021). A site's number counts its element's sites in the structure's order.", "Spin–orbit coupling is left out, which can move the gradients at and beside Pt. In our tests it moved some heavy elements' by next to nothing, and Bi's in Bi₂Se₃ by over half."], "caution": "Some of these results are doubtful; see the notes after them.", "structure": {"cell": {"a": 3.918, "c": 11.749}, "sites": [["Mg", "2g", 0, 0, 0.3314], ["Pt", "1c", 0.5, 0.5, 0], ["Pt", "2e", 0, 0.5, 0.5], ["Pt", "2h", 0.5, 0.5, 0.3325], ["Pt", "4i", 0, 0.5, 0.164], ["Zn", "1a", 0, 0, 0]], "relaxed_in": "r²SCAN", "starting_structure": "a calculated one from the Alexandria database"}, "values": {"sites": {"Mg": {"Vzz_1e21_V_per_m2": 0.0}, "Pt1": {"Vzz_1e21_V_per_m2": -5.63, "asymmetry": 0.0, "Vzz_axis": "along c"}, "Pt2": {"Vzz_1e21_V_per_m2": -8.6, "asymmetry": 0.18, "Vzz_axis": "at right angles to c"}, "Pt3": {"Vzz_1e21_V_per_m2": -9.25, "asymmetry": 0.0, "Vzz_axis": "along c"}, "Pt4": {"Vzz_1e21_V_per_m2": -7.12, "asymmetry": 0.05, "Vzz_axis": "at right angles to c"}, "Zn": {"Vzz_1e21_V_per_m2": -0.02}}}, "ground_state": {"method": "r²SCAN", "program": "dft", "energy_above_hull_meV_per_atom": 0, "magnetic_order": "none"}, "notes_on_the_results": {"notes": ["By Löwdin's projections in the DFT code, Pt2's d orbitals hold 9.09 electrons, and dxy + dx²−y² − (dxz + dyz)/2 − dz² is +0.14, with z along the axis of Vzz; Pt3's d orbitals hold 9.10 electrons, and dxy + dx²−y² − (dxz + dyz)/2 − dz² is +0.14, with z along the axis of Vzz; Pt4's d orbitals hold 9.07 electrons, and dxy + dx²−y² − (dxz + dyz)/2 − dz² is +0.13, with z along the axis of Vzz. These counts move charge from anions to cations, so they compare only between sites with like neighbours, and to about 0.03 electron. A positive imbalance makes Vzz more positive, but uneven p orbitals, which aren't counted, often outweigh it.", "At Mg, Vzz is under 0.005 in size, and is counted as zero.", "The gradient at Pt1, Pt2, Pt3 and Pt4 is what is left of large parts that cancel.", "At Zn, a coarser mesh of k-points may change the gradient by up to a quarter, or by 0.04 × 10²¹ V/m² where it is small.", "We haven't compared a gradient at Pt1, Pt2, Pt3 and Pt4 with measurement, so the known error doesn't cover it.", "At Zn the asymmetry comes out as 0.00, and 67Zn's coupling and highest NQR line as 0.072 and 0.022 MHz. Only Vzz is given as a value, and it shows only that the gradient is near zero, since in a metal so small a one may be mostly the k-mesh's noise."]}, "run_times": {"this_property": ["r²SCAN single point with electric field gradients (12 atoms, 1,024 k-points): 50 s on 4 vCPUs (Intel Xeon).", "r²SCAN single point with electric field gradients on a coarser k-mesh as a check (12 atoms, 486 k-points): 22 s on 4 vCPUs (AMD EPYC).", "r²SCAN single point (12 atoms, 486 k-points): 35 s on 4 vCPUs (AMD EPYC).", "Together these used 7.1 vCPU-minutes."]}}